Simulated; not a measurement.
{"formula": "TiNb14Pt", "space_group": "Cmmm", "property": "relaxed structure and formation energy", "method": {"name": "r²SCAN", "program": "dft", "known_error": "On alloys and other crystals with few anions or none in our tests, it missed measured formation enthalpies by 0.05 eV per atom and volumes by 1.5% on average. Its competing phases and elements may have used any of our builds. Put on one zero, their energies agreed within 0.13 meV per atom in nine of ten, but about one magnetic run in fifty ended in another state."}, "notes": ["A learned potential took the relaxation's first steps, and DFT finished it. No distortion of lower symmetry was looked for, except any that an order of spins or orbitals brings, so the crystal may be unstable against one.", "The values with spin–orbit coupling rest on a further run, with no atom moved and the spins started along c. All the others leave it out.", "The hull is built from a list of measured and predicted phases of these elements, in the same method. Most of those were relaxed by a learned potential and then loosely by DFT, which in a few left the potential's cell as it was.", "In our tests the cohesive energies of 22 transition metals missed by 0.4 eV per atom on average, and a compound carries its elements' errors in proportion.", "The states at the Fermi level are averaged over about 0.1 eV.", "A label such as Nb1 counts that element's sites, in the structure's order.", "The formation energy is relative to ω-Ti (lower in r²SCAN than its usual form), bcc Nb and fcc Pt.", "Our list of phases has no other structure of this formula, so none was compared.", "r²SCAN can give a metal moments that are too large, or that the real one lacks, and can choose the wrong order."], "caution": "Some of these results are doubtful; see the notes after them.", "values": {"formation_energy_eV_per_atom": -0.105, "energy_above_hull_meV_per_atom": 39, "cohesive_energy_eV_per_atom": 6.38, "band_gap_eV": 0.0, "states_at_fermi_level_per_eV_per_atom": 1.11, "unenhanced_sommerfeld_coefficient_mJ_per_K2_per_mol_of_atoms": 2.62, "density_g_per_cm3": 9.06, "volume_Å3_per_atom": 17.69, "magnetic_order": "ferromagnetic", "kind_of_order_is_decided_in_this_method": false, "net_moment_μB_per_formula_unit": 1.41, "formation_energy_with_spin_orbit_eV_per_atom": -0.107, "band_gap_with_spin_orbit_eV": 0.0, "states_at_fermi_level_with_spin_orbit_per_eV_per_atom": 1.12, "dimensions_of_bonding": 3, "is_polar": false, "nearest_neighbours_Å": {"Nb–Nb": 2.77, "Ti–Nb": 2.81, "Nb–Pt": 2.82}, "neighbours": {"Ti": "12 Nb (4 at 2.81, 4 at 2.87 and 4 at 3.23 Å) and 2 Pt at 3.29 Å", "Nb1, Nb2 and Nb4": "14 Nb (8 at 2.81 to 2.87 and 6 at 3.28 to 3.33 Å)", "Nb3": "10 Nb (4 at 2.77, 4 at 3.28 and 2 at 3.29 Å), 2 Ti at 2.87 Å and 2 Pt at 2.87 Å", "Nb5": "12 Nb (8 at 2.77 to 2.89 and 4 at 3.29 to 3.33 Å), 1 Ti at 3.23 Å and 1 Pt at 3.25 Å", "Nb6": "1 Ti at 2.81 Å, 12 Nb (6 at 2.81 to 2.89 and 6 at 3.26 to 3.33 Å) and 1 Pt at 2.82 Å", "Pt": "12 Nb (4 at 2.82, 4 at 2.87 and 4 at 3.25 Å) and 2 Ti at 3.29 Å"}, "lowest_mixture_of_other_formulas": [{"formula": "Nb", "share_of_atoms": 0.625}, {"formula": "Nb7Pt", "space_group": "F4_132", "share_of_atoms": 0.25, "formation_energy_eV_per_atom": -0.252, "structure_is_from": "our own calculations"}, {"formula": "Ti2NbPt", "space_group": "Ama2", "share_of_atoms": 0.125, "formation_energy_eV_per_atom": -0.653, "structure_is_from": "OQMD"}], "energy_above_that_mixture_meV_per_atom": 39}, "structure": {"cell": {"a": 6.588, "b": 9.397, "c": 9.143}, "sites": [["Ti", "2a", 0, 0, 0], ["Nb", "2c", 0.5, 0, 0.5], ["Nb", "2d", 0, 0, 0.5], ["Nb", "4e", 0.25, 0.25, 0], ["Nb", "4f", 0.25, 0.25, 0.5], ["Nb", "8n", 0, 0.2484, 0.2442], ["Nb", "8o", 0.2476, 0, 0.2497], ["Pt", "2b", 0.5, 0, 0]], "relaxed_in": "r²SCAN", "before_relaxation": {"source": "a calculated one from the Alexandria database", "space_group": "Cmmm", "cell": {"a": 6.608, "b": 9.445, "c": 9.179}, "sites": [["Ti", "2a", 0, 0, 0], ["Nb", "2c", 0.5, 0, 0.5], ["Nb", "2d", 0, 0, 0.5], ["Nb", "4e", 0.25, 0.25, 0], ["Nb", "4f", 0.25, 0.25, 0.5], ["Nb", "8n", 0, 0.2488, 0.2445], ["Nb", "8o", 0.2476, 0, 0.2491], ["Pt", "2b", 0.5, 0, 0]]}}, "notes_on_the_results": {"notes": ["The magnetic order is undecided, since the lowest states are too close to rank with confidence."]}, "run_times": {"relaxation_and_ground_state": ["The learned potential PET-MAD, first guess at the structure, which DFT may not use (16 atoms): 10 s on 4 vCPUs (Intel Xeon).", "r²SCAN single point, 2 runs (16 atoms): 23 s (144 k-points, light settings) and 32 s (32 k-points, spin-polarised) on 4 vCPUs (Intel Xeon).", "r²SCAN single point, 13 runs (spin-polarised): from 8 s (16 atoms, 144 k-points, light settings) to 5.1 min (64 atoms, 48 k-points, light settings) on 16 vCPUs, summing to 15 min.", "r²SCAN relaxation (16 atoms, 144 k-points, spin-polarised, 6 steps): 56 s on 16 vCPUs (Intel Xeon).", "r²SCAN single point with band energies (16 atoms, 800 k-points, bands at 140 k-points, spin-polarised): 2.7 min on 16 vCPUs (Intel Xeon).", "r²SCAN single point with density of states (16 atoms, 90 k-points, 720-point k-mesh for the density of states, spin-polarised): 51 s on 16 vCPUs (Intel Xeon).", "r²SCAN+SOC single point with density of states (16 atoms, 90 k-points, 720-point k-mesh for the density of states): 3.4 min on 16 vCPUs (Intel Xeon).", "Together these used 6.1 vCPU-hours."]}}